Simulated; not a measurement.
{"formula": "Pb(OH)2", "space_group": "Cm", "property": "refractive index and optical absorption", "method": {"name": "r²SCAN by independent particles, moved to HSE06's gap, without excitons, local fields, phonons or spin–orbit coupling", "program": "dft", "known_error": "In our tests on 54 crystals with direct gaps over 1.2 eV, it missed the refractive index measured below the gap by 3% on average, while Abbe numbers were about a quarter too high, and absorption near the edge was often only half the measured."}, "notes": ["If p, d or f levels of Pb form a band edge, spin–orbit coupling mixes them, which can shrink the spread between polarisations.", "The onsets share the error of HSE06's gap. In our tests on 56 compounds of Tl, Pb or Bi, HSE06 without spin–orbit coupling missed the measured gap by 0.5 eV on average, and was usually too wide.", "Coordinates of k are in the reciprocal axes of the conventional cell.", "The remaining notes are on the crystal's structure and ground state.", "The gap in r²SCAN is typically 20 to 30% too narrow, by our tests.", "With spin–orbit coupling a gap in r²SCAN is usually too narrow, so it needn't be nearer the real one than the gap without."], "caution": "Some of these results are doubtful; see the notes after them.", "values": {"refractive_index_at_long_wavelengths": 2.05, "electronic_permittivity": 4.18, "refractive_index_at_589_nm": 2.13, "refractive_index_at_589_nm_by_polarisation": {"at 6° from c": 2.11, "nearly perpendicular to the bc plane": 2.12, "along b": 2.15}, "birefringence_at_long_wavelengths": 0.036, "birefringence_at_589_nm": 0.042, "abbe_number": 17, "onset_of_direct_absorption_at_1_per_μm_eV": 3.75, "onset_above_band_gap_eV": 0.39, "onset_of_direct_absorption_at_10_per_μm_eV": 4.06, "direct_absorption_at_589_nm_per_μm": 0, "efficiency_of_an_ideal_solar_cell_0.5_μm_thick_by_direct_absorption_percent": 0.3}, "measured": ["Measured on PbO(H2O) (orthorhombic, Pca21): refractive index 2.229 (at 589 nm)."], "structure": {"cell": {"a": 7.104, "b": 11.303, "c": 3.82, "beta": 126.82}, "sites": [["Pb", "4b", 0, 0.155, 0], ["O", "2a", 0.1171, 0, 0.6946], ["O", "2a", 0.6184, 0, 0.4585], ["O", "4b", 0.4056, 0.2039, 0.4375], ["H", "2a", 0.2882, 0, 0.9092], ["H", "2a", 0.6432, 0, 0.2359], ["H", "4b", 0.486, 0.1287, 0.4628]], "relaxed_in": "r²SCAN", "starting_structure": "a calculated one from the Open Quantum Materials Database"}, "ground_state": {"method": "r²SCAN", "program": "dft", "energy_above_hull_meV_per_atom": 62, "magnetic_order": "none"}, "notes_on_the_results": {"notes": ["Every transition is moved up by 0.69 eV, which makes the least direct gap 3.73 eV, as in HSE06. The band gap in HSE06 is 3.36 eV, and without phonons nothing is absorbed between the two.", "The transition across r²SCAN's least direct gap, at a point near k = (0.52, 0, −0.01), is allowed: its Kane energy 2|p|²/m is 1.48 eV, as a mean over polarisations.", "Some polarisation reaches 1 per μm at 3.73 eV, and at 3.98 eV all of them do, a spread of 0.25 eV. The first polarisation lies along b and the last at 54° from c, 90° apart.", "Up to 11 eV, the mean ε₂, smoothed by 0.1 eV, has peaks of 3.9 at 4.5 eV, 5.4 at 5.8 eV and 4.6 at 7.7 eV.", "Spin–orbit coupling, which is left out, narrows the least direct gap by 0.25 eV, and may move the onsets by as much."]}, "run_times": {"this_property": ["HSE06 single point with band energies (10 atoms, 72 k-points, bands at 3 k-points): 32 s on 16 vCPUs (Intel Xeon).", "r²SCAN single point with independent-particle optics (10 atoms, 135 k-points, 57 bands, k·p interpolation between the k-points): 57 s on 4 vCPUs (Intel Xeon).", "r²SCAN single point with independent-particle optics (10 atoms, 135 k-points, 1 k-point for the optics, 16 empty bands): 25 s on 4 vCPUs (Intel Xeon).", "Together these used 14 vCPU-minutes."]}}